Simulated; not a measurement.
{"material": "amorphous SiO₂/largely crystalline HfO₂ with an oxide layer of 50% Al and 50% Ga", "family": "dipole layers between amorphous silica and largely crystalline hafnia", "design": {"dopant": "Ga", "codopant": "Al", "share": 50}, "added_cations_1e14_per_cm2": {"Al": 3.63, "Ga": 3.63}, "method": "Learned potentials made this structure. NEP89 quenched the two films, and PET-MAD relaxed them, and then, with every mass set to 25 u, melted the middle of the stack at 5000 K, held it at 3200 K for 4.5 ps, cooled it to 1400 K in 9 ps and then to 100 K, and relaxed it. r²SCAN at 500 eV (PAW, Γ point, dipole correction) then relaxed it for up to 12 steps, towards 0.12 eV/Å. Atoms tagged 0 stayed where the potentials put them, and those tagged 2 moved as one body. The undoped stacks' and crystalline oxides' values were calculated beforehand in the DFT code, with the same PAW files. A threshold shift is the vacuum step of a blank, which is the same stack with a layer of HfO₂, less this stack's.", "check_against_measurements": "This method missed its check: for six elements, differences between mean shifts were 0.32 V off, where 0.25 was allowed and predicting no change gives 0.44. That supports a large change's direction, and not its size. The other quantities are unchecked. Measured with Al alone, in other stacks: +40 mV for each 10¹⁴/cm² (Suarez-Segovia et al., IEEE Electron Device Letters), and +0.12 V for 0.56 nm of its oxide (Zheng et al., IEEE Transactions on Electron Devices, 2022). No measured shift was compared for Ga.", "limits": "There is no silicon channel, gate metal or fixed charge, and the layer was put at the interface by hand. The potentials have no explicit long-range electrostatics. PET-MAD's energies favour large dipoles more than r²SCAN's do, so it probably exaggerates differences between layers. The slab's free faces can set its gap. The melt's height is fixed by an assumed volume for each oxide, which the added thickness mostly repeats.", "note": "This is one small glass. Its step scatters from glass to glass by 0.6 to 1.2 V, depending on the layer, so only the mean of many is a prediction. A state's shares are as the DFT code divides it among the atoms, and another division would give other shares.", "zero_of_the_shifts": "The blank only adds HfO₂ to HfO₂, which should shift nothing, yet its vacuum step lies 0.26 ± 0.05 V from that of the stack with no layer, for an unknown cause. So the zero of these shifts is unsure by about that much, and those from the blank were mostly more negative than the measured ones.", "threshold_shift_of_all_cells_V": {"mean": 0.173, "standard_error": 0.076, "cells": 128, "mean_from_the_stack_with_no_layer": 0.437}, "r2SCAN": {"vacuum_step_hafnia_less_silica_eV": -2.701, "slab_gap_eV": 2.82, "highest_filled_state_shares": {"O": 0.95, "Si": 0.04, "Hf": 0.0, "Ga": 0.01, "Al": 0.0}, "lowest_empty_state_shares": {"O": 0.39, "Si": 0.0, "Hf": 0.61, "Ga": 0.0, "Al": 0.0}, "threshold_shift_V": 1.435, "largest_force_left_eV_per_angstrom": 1.083, "dopants": {"Al": {"effective_coordination_number": 4.51, "oxygen_bond_angstrom": 1.82, "share_of_its_oxygens_on_Si": 0.25, "share_of_its_oxygens_on_Hf": 0.62}, "Ga": {"effective_coordination_number": 4.31, "oxygen_bond_angstrom": 1.892, "share_of_its_oxygens_on_Si": 0.62, "share_of_its_oxygens_on_Hf": 0.31}}, "Si_O_Si_bridges": 41, "oxygens_on_one_Si": 14, "O_O_bonds": 0}, "structure_from_the_learned_potentials": {"cell_angstrom": [10.5, 10.5, 28.0], "elements": "O O Si O O O O O O Si Si O Si Si Si O O O Si O O O Si O O O Si Si O O Si O O O Si O Si O O Si O O O O O Si O Si O Si Si O O Si Si Si O O O O O Si O O O O Si Si O O O O Hf O O Hf Hf O O Hf O O O Hf O O O O O O O O O Hf O O O Hf Hf O O Hf O Hf O O Hf O Hf O Hf O O O Hf O Hf Hf O O O O O Hf Hf O Hf Hf Hf Hf O O O O O O Hf O O O O Hf O O O O Ga Al Ga O O O Al O Al O O Al O O O Ga Ga O", "tags": "01111011100000101111101111100001011011100010001001100011011011101101010121122121111122211211222211222111122221212111122222112112111111221122222211111111111111111111", "positions_angstrom": [[4.499, 5.243, 7.888], [10.352, 2.879, 11.869], [5.14, 0.632, 13.734], [9.137, 5.212, 12.969], [2.378, 8.712, 11.685], [5.368, 9.921, 7.717], [6.397, 2.977, 11.854], [8.627, 1.301, 11.108], [10.159, 5.756, 10.61], [0.792, 3.009, 8.538], [7.914, 2.068, 6.264], [8.447, 5.785, 8.397], [2.76, 0.124, 5.523], [0.438, 2.083, 5.753], [8.621, 5.563, 10.025], [2.792, 8.955, 5.11], [1.117, 4.84, 12.856], [7.562, 6.325, 10.93], [10.436, 5.805, 12.246], [5.368, 5.074, 10.377], [10.287, 9.836, 11.822], [0.823, 3.657, 5.368], [3.705, 8.46, 10.712], [6.203, 1.076, 9.73], [7.589, 9.695, 11.947], [8.236, 3.998, 10.52], [1.091, 3.196, 12.857], [3.788, 9.513, 7.911], [1.086, 4.467, 7.819], [6.609, 2.054, 5.258], [2.963, 7.455, 5.941], [3.709, 7.062, 9.918], [4.731, 3.863, 5.633], [4.297, 2.512, 10.26], [4.158, 5.547, 9.504], [4.02, 1.155, 5.105], [2.89, 3.167, 10.548], [0.283, 7.369, 12.588], [5.094, 8.538, 11.595], [8.201, 5.135, 6.94], [9.337, 1.757, 5.51], [6.716, 5.608, 6.371], [0.935, 2.317, 14.229], [8.079, 3.522, 6.968], [2.84, 0.066, 7.142], [6.01, 0.874, 8.133], [5.199, 4.641, 15.948], [5.057, 2.26, 5.791], [9.622, 5.495, 6.17], [9.254, 2.732, 10.712], [5.572, 1.905, 11.011], [3.342, 8.028, 7.418], [1.396, 0.926, 5.063], [5.08, 5.308, 6.358], [0.933, 8.841, 12.433], [2.686, 6.677, 15.56], [7.493, 1.018, 7.454], [8.456, 6.108, 15.382], [2.86, 4.695, 10.025], [1.676, 6.366, 5.958], [1.847, 2.433, 9.574], [6.374, 8.812, 12.57], [9.868, 2.83, 9.238], [4.261, 6.503, 5.56], [3.579, 9.579, 9.534], [6.481, 5.069, 13.64], [0.707, 5.04, 6.307], [8.894, 0.114, 12.18], [0.707, 1.94, 7.335], [2.483, 2.848, 12.092], [5.08, 1.998, 7.404], [5.012, 0.863, 12.151], [8.978, 4.754, 21.398], [3.77, 10.076, 17.571], [1.504, 0.034, 16.326], [3.726, 2.168, 22.503], [7.226, 2.168, 22.505], [1.186, 6.626, 15.039], [5.476, 6.117, 22.878], [9.009, 9.224, 17.429], [9.525, 0.636, 16.496], [5.227, 4.972, 19.206], [9.093, 7.666, 19.114], [7.846, 1.5, 15.422], [0.222, 8.891, 21.122], [8.979, 3.312, 22.927], [3.726, 8.89, 21.119], [3.75, 0.545, 14.521], [7.028, 10.493, 16.943], [3.73, 6.168, 20.92], [7.269, 5.09, 17.584], [7.368, 8.125, 17.601], [7.221, 8.889, 21.12], [8.971, 10.003, 21.405], [7.224, 6.17, 20.92], [8.972, 0.868, 22.878], [1.931, 5.059, 19.248], [0.28, 6.668, 18.867], [5.474, 10.007, 21.408], [7.231, 3.64, 21.112], [1.975, 3.31, 22.921], [0.174, 1.335, 18.77], [5.836, 9.663, 13.887], [5.598, 3.771, 17.566], [9.061, 5.118, 19.305], [0.227, 6.171, 20.918], [5.479, 4.756, 21.396], [5.475, 0.872, 22.884], [0.223, 7.414, 22.508], [5.706, 10.141, 19.22], [3.725, 7.414, 22.508], [1.715, 10.331, 19.109], [8.97, 8.558, 22.932], [8.946, 2.421, 19.024], [8.95, 3.907, 17.583], [10.454, 5.507, 17.218], [7.348, 6.565, 18.881], [0.225, 2.167, 22.502], [1.974, 6.115, 22.874], [3.729, 3.639, 21.11], [1.975, 0.868, 22.875], [0.222, 0.92, 20.919], [5.251, 7.506, 18.604], [7.161, 1.109, 18.809], [7.221, 7.414, 22.509], [6.137, 1.635, 14.535], [1.962, 3.837, 17.626], [1.974, 10.002, 21.403], [5.534, 8.99, 17.261], [3.65, 6.387, 18.856], [2.174, 7.721, 18.862], [9.023, 0.648, 13.801], [5.455, 2.184, 19.037], [9.02, 10.386, 19.149], [3.732, 0.92, 20.921], [1.974, 8.557, 22.931], [3.676, 1.2, 18.792], [3.663, 2.825, 17.376], [7.222, 0.92, 20.922], [0.227, 3.64, 21.108], [5.472, 8.561, 22.937], [1.978, 4.754, 21.396], [8.975, 6.117, 22.876], [5.477, 3.314, 22.923], [1.942, 2.358, 19.104], [8.991, 8.498, 15.49], [0.279, 0.715, 14.93], [7.536, 7.597, 14.967], [6.592, 4.838, 11.665], [3.716, 6.354, 14.403], [0.332, 8.26, 17.357], [8.563, 3.383, 15.309], [5.351, 5.905, 14.775], [2.891, 5.725, 16.948], [8.132, 4.771, 14.265], [2.977, 8.239, 16.144], [1.19, 9.61, 13.904], [2.01, 9.21, 17.664], [0.275, 2.872, 17.293], [7.056, 7.576, 13.313], [7.236, 2.528, 17.224], [10.113, 6.898, 15.801], [2.647, 9.787, 15.058], [5.897, 7.472, 15.7]]}, "structure_after_r2SCAN": {"cell_angstrom": [10.5, 10.5, 28.0], "elements": "O O Si O O O O O O Si Si O Si Si Si O O O Si O O O Si O O O Si Si O O Si O O O Si O Si O O Si O O O O O Si O Si O Si Si O O Si Si Si O O O O O Si O O O O Si Si O O O O Hf O O Hf Hf O O Hf O O O Hf O O O O O O O O O Hf O O O Hf Hf O O Hf O Hf O O Hf O Hf O Hf O O O Hf O Hf Hf O O O O O Hf Hf O Hf Hf Hf Hf O O O O O O Hf O O O O Hf O O O O Ga Al Ga O O O Al O Al O O Al O O O Ga Ga O", "tags": "01111011100000101111101111100001011011100010001001100011011011101101010121122121111122211211222211222111122221212111122222112112111111221122222211111111111111111111", "positions_angstrom": [[4.499, 5.243, 7.888], [10.338, 3.067, 11.888], [5.401, 0.653, 13.588], [9.397, 5.908, 13.24], [2.757, 8.95, 11.785], [5.368, 9.921, 7.717], [6.397, 2.924, 11.705], [8.686, 1.394, 11.01], [10.151, 5.906, 10.582], [0.792, 3.009, 8.538], [7.914, 2.068, 6.264], [8.447, 5.785, 8.397], [2.76, 0.124, 5.523], [0.438, 2.083, 5.753], [8.616, 5.711, 10.02], [2.792, 8.955, 5.11], [1.211, 5.046, 12.691], [7.528, 6.444, 10.902], [10.595, 6.127, 12.15], [5.452, 4.992, 10.183], [10.648, 10.168, 11.544], [0.823, 3.657, 5.368], [3.959, 8.553, 10.716], [6.194, 1.002, 9.731], [8.083, 9.47, 11.684], [8.289, 4.153, 10.658], [1.146, 3.416, 12.772], [3.788, 9.513, 7.911], [1.086, 4.467, 7.819], [6.609, 2.054, 5.258], [2.963, 7.455, 5.941], [3.859, 7.105, 10.013], [4.731, 3.863, 5.633], [4.259, 2.492, 10.145], [4.185, 5.591, 9.462], [4.02, 1.155, 5.105], [2.906, 3.218, 10.493], [0.56, 7.681, 12.231], [5.412, 8.653, 11.487], [8.201, 5.135, 6.94], [9.337, 1.757, 5.51], [6.716, 5.608, 6.371], [1.001, 2.614, 14.188], [8.079, 3.522, 6.968], [2.84, 0.066, 7.142], [6.01, 0.874, 8.133], [5.021, 4.754, 15.469], [5.057, 2.26, 5.791], [9.622, 5.495, 6.17], [9.276, 2.854, 10.699], [5.51, 1.879, 10.923], [3.342, 8.028, 7.418], [1.396, 0.926, 5.063], [5.08, 5.308, 6.358], [1.213, 9.139, 12.234], [2.636, 6.933, 15.211], [7.493, 1.018, 7.454], [8.182, 6.167, 15.499], [2.878, 4.756, 9.999], [1.676, 6.366, 5.958], [1.79, 2.451, 9.63], [6.774, 8.797, 12.39], [9.846, 2.99, 9.22], [4.261, 6.503, 5.56], [3.643, 9.611, 9.524], [6.431, 5.142, 13.36], [0.707, 5.04, 6.307], [9.144, 0.181, 11.975], [0.707, 1.94, 7.335], [2.524, 2.97, 12.057], [5.08, 1.998, 7.404], [4.877, 0.873, 12.081], [8.707, 5.094, 20.974], [3.573, 10.282, 17.539], [1.596, 0.367, 16.082], [3.456, 2.507, 22.079], [6.956, 2.508, 22.081], [1.129, 7.036, 14.717], [5.205, 6.456, 22.454], [8.907, 9.477, 17.051], [9.562, 0.874, 16.274], [4.728, 5.111, 18.811], [8.872, 8.041, 18.68], [7.864, 1.728, 15.063], [-0.048, 9.23, 20.698], [8.708, 3.652, 22.503], [3.455, 9.229, 20.695], [4.314, 0.22, 14.758], [6.996, 10.795, 16.514], [3.459, 6.508, 20.496], [6.846, 5.287, 17.46], [7.223, 8.35, 16.956], [6.95, 9.228, 20.696], [8.7, 10.342, 20.981], [6.953, 6.51, 20.496], [8.701, 1.208, 22.453], [1.671, 5.426, 18.85], [0.128, 7.026, 18.466], [5.203, 10.346, 20.984], [6.96, 3.979, 20.687], [1.704, 3.649, 22.497], [-0.167, 1.698, 18.349], [6.508, 9.916, 13.622], [5.286, 3.968, 17.136], [8.868, 5.525, 18.841], [-0.044, 6.51, 20.494], [5.208, 5.096, 20.972], [5.204, 1.211, 22.46], [-0.048, 7.753, 22.084], [5.809, 10.241, 18.717], [3.454, 7.754, 22.084], [1.45, 10.725, 18.776], [8.7, 8.898, 22.508], [8.636, 2.789, 18.618], [8.641, 4.311, 17.115], [10.41, 5.811, 16.803], [7.16, 6.951, 18.47], [-0.046, 2.506, 22.078], [1.703, 6.454, 22.45], [3.458, 3.978, 20.686], [1.704, 1.207, 22.451], [-0.048, 1.259, 20.494], [5.152, 7.757, 18.265], [6.994, 1.415, 18.347], [6.95, 7.753, 22.085], [6.172, 1.926, 14.223], [1.614, 4.218, 17.226], [1.703, 10.341, 20.979], [5.335, 9.383, 16.969], [3.49, 6.676, 18.424], [1.996, 8.027, 18.617], [9.182, 0.77, 13.583], [5.148, 2.281, 18.506], [8.785, 10.71, 18.771], [3.461, 1.259, 20.496], [1.703, 8.897, 22.506], [3.229, 1.605, 18.361], [3.292, 3.133, 16.951], [6.951, 1.259, 20.497], [-0.044, 3.979, 20.684], [5.201, 8.9, 22.513], [1.707, 5.093, 20.972], [8.704, 6.456, 22.452], [5.206, 3.654, 22.499], [1.57, 2.774, 18.736], [8.964, 8.575, 15.169], [0.338, 0.968, 14.747], [7.307, 7.781, 15.073], [6.584, 4.795, 11.517], [3.587, 6.574, 13.993], [0.247, 8.67, 17.108], [8.522, 3.629, 14.927], [5.224, 6.105, 14.393], [2.77, 5.951, 16.566], [8.049, 5.111, 14.043], [2.974, 8.418, 15.951], [1.317, 9.92, 13.71], [1.844, 9.501, 17.464], [-0.057, 3.224, 16.91], [7.128, 7.534, 13.321], [7.037, 2.832, 16.756], [9.932, 6.961, 15.248], [2.693, 9.944, 14.906], [5.574, 7.579, 15.403]]}, "run_times": ["melt and quench of 2 cells with the learned potential PET-MAD, 64 runs (164 atoms): 2,013 to 5,082 s each on 4 vCPUs (AMD EPYC, Intel Xeon).", "r²SCAN relaxation, 128 runs (164 atoms): 107 to 628 s each on 16 vCPUs (AMD EPYC, Intel Xeon).", "HSE06 single point, 4 runs (164 atoms): 346 to 918 s each on 16 vCPUs (AMD EPYC, Intel Xeon)."]}